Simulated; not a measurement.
{"formula": "Pb3Bi2S6", "space_group": "Cmcm", "property": "the elastic constants, and the bulk, shear and Young's moduli", "method": {"name": "small strains, starting from the crystal as relaxed in BLYP", "program": "our DFT code", "run_in": "BLYP", "as_run": ["Our DFT code strained the relaxed crystal, in BLYP."], "in_general": "The cell is strained slightly along each independent direction, its atoms are relaxed, and the elastic constants are read from the stresses, in the ground state's own method and magnetic order. The moduli are Hill's means for a dense polycrystal at 0 K. They say how a perfect crystal gives at first, and nothing of when it yields or breaks. Our DFT code, VASP or ABINIT gives the forces and stresses, and our own scripts fit the constants to them. Outside our DFT code they also relax the atoms, and they correct VASP's stress for its cutoff.", "caveats": ["The real crystal has Pb and Bi mixed almost equally on two sites. This is an ordered model of it, with Bi on the one that it seems to prefer."]}, "notes": ["Our DFT code strained the relaxed crystal, in BLYP."], "caution": "Some of these results are doubtful; see the notes after them.", "structure": {"cell": {"a": 4.172, "b": 14.064, "c": 21.552}, "sites": [["Pb", "4c", 0, 0.1513, 0.25], ["Bi", "8f", 0, 0.0994, 0.6377], ["Pb", "8f", 0, 0.3673, 0.5466], ["S", "4a", 0, 0, 0], ["S", "4c", 0, 0.8056, 0.25], ["S", "8f", 0, 0.2807, 0.0923], ["S", "8f", 0, 0.459, 0.6647]], "relaxed_in": "BLYP", "starting_structure": "a guess, made by exchanging Pb and Bi on two sites of an entry of the Crystallography Open Database"}, "values": {"bulk_modulus_in_GPa": null, "shear_modulus_in_GPa": null, "Young's_modulus_in_GPa": null}, "notes_on_the_results": {"notes": ["Stiffness: a strain of about 1% moves atoms by up to 0.51 Å, too far for the stresses to be taken as linear in it, so there are no reliable elastic constants. The crystal is very soft along that motion, or unstable. Atoms of the site Pb1 move furthest, one of them roughly along a, under the strain ε₃ = +1%, ε₆ = −1.5% (x along a and y in the plane of a and b).", "A linear fit to the stresses all the same gives, in GPa, C₁₁ = 43.7, C₁₂ = 24.7, C₁₃ = 15.7, C₂₂ = 55.2, C₂₃ = 15.8, C₃₃ = 53.6, C₄₄ = −11.5, C₅₅ = 7.3, C₆₆ = 15.7 (atoms relaxed under strains of about 1%, x along a and y in the plane of a and b). By those the crystal would be mechanically unstable. These numbers may be far off, and don't count as results."]}, "run_times": {"this_calculation": ["Our DFT code, BLYP relaxation in a fixed cell for the elastic constants, 6 runs (22 atoms, 80 k-points): from 36 s (7 steps) to 3.8 min (9 steps) on 16 vCPUs, summing to 8.2 min."]}}